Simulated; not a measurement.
{"material": "R-3m Bi(0001) on Fm-3m Co₂FeAl(111)", "family": "joints between two conductors", "design": {"substrate": "Co2FeAl", "film": "Bi", "fit": 1}, "method": "One abrupt interface between two stoichiometric slabs in vacuum, at 0 K, with the film strained to the substrate. Indices are on the axes of each space group's standard setting. Each crystal was relaxed beforehand in r²SCAN+rVV10 in VASP. The learned potential PET-MAD ranked its faces and endings, and with D3 chose the arrangement, and but for magnetic metals and some other magnets set the film's thinning and inner displacements and each slab's far face, which DFT holds as they are. r²SCAN+rVV10 in our DFT code (PAW, 480 eV, dipole correction) relaxed up to 6 Å on each side of the interface, and the same atoms of each slab alone, for up to three pairs of endings. The values are those of the pair with the highest work of separation less the cost of its two cuts, which is the potential's less what the bare slabs gain in DFT.", "check_against_measurements": {"summary": "The works were compared with published values for 30 pairs. The 6 pairs of solid elements, whose values rest on estimated surface energies, were 0.27 J/m² off (root mean square), but the 24 of a metal on a carbide, nitride or boride, mostly measured as liquid drops and then raised by 28% (the median by which the solid metals' calculated surface energies exceed their liquids' measured surface tensions), were 1.3 J/m² too high on average, and their differences hardly beat predicting none (1.15 against 1.26 J/m²). The work functions of 41 faces, nearly all of elements, were 0.31 eV off, and 0.11 eV too low on average. Works between other compounds, and the distance, are unchecked. About a fifth of the library was added after this comparison: most of its magnets, ordered alloys and semimetals, every crystal of over 24 atoms, and those with Pr, Nd or a noble gas.", "properties": {"work of separation": {"bar": "missed, with an error in a change of 1.18 J/m², against a bar of 0.45 and 1.44 for predicting no change", "least_change_taken_as_resolved": "1.45 J/m²"}, "contact potential": {"bar": "missed, with an error in a change of 0.41 eV, against a bar of 0.30 and 0.82 for predicting no change", "least_change_taken_as_resolved": "0.45 eV"}}}, "warnings": ["Nothing tests how far the two crystals would react in time, or whether this interface could be grown. Other faces, endings or oxygen contents can give very different values."], "caution": "Some of these results are doubtful; see the notes after them.", "substrate": {"formula": "Co2FeAl", "space_group": "Fm-3m", "lattice_lengths_A": [5.644, 5.644, 5.644], "face": "(111)", "cells_in_the_ending": 1, "outer_planes_before_relaxing": "Co, Fe at 0.8 Å, Co at 1.6 Å, Al at 2.4 Å", "on_the_relaxed_bare_face": "each element's outermost atom lies at a depth of 0.0 Å for Co, 0.8 Å for Fe and 2.4 Å for Al", "bare_work_function_eV": 4.04}, "film": {"formula": "Bi", "space_group": "R-3m", "lattice_lengths_A": [4.524, 4.524, 12.052], "face": "(0001)", "cells_in_the_ending": 1, "outer_planes_before_relaxing": "Bi, Bi at 1.6 Å", "note": "The lattice lengths are the unstrained crystal's, and the bare levels the strained film's.", "bare_work_function_eV": 4.26}, "fit": "3 cells of Bi(0001) on 4 of Co₂FeAl(111), with [1-100] along [10-1], in 55.2 Å² and 82 atoms; the film is strained by +1.9% and +1.9% in the plane and −2.3% along its normal", "values": {"work_of_separation_J_per_m2": 1.78, "shortest_distance_across_A": 2.62, "contact_potential_eV": 0.22}, "standard_errors": {}, "definitions": {"work_of_separation_J_per_m2": "The energy to part the interface into two relaxed slabs, with the film still strained.", "shortest_distance_across_A": "The shortest distance between an atom of the substrate and one of the film.", "contact_potential_eV": "The film's work function less the substrate's, on the bare faces that join."}, "search": ["the learned potential PET-MAD, with D3's dispersion, relaxed 30 placings of 3 pairs of endings, and has a work of separation of 2.11 J/m² for this one", "Co₂FeAl ends, before relaxing and in one cell of its face, in Co, Fe at 0.8 Å, Co at 1.6 Å, Al at 2.4 Å", "Bi ends, before relaxing and in one cell of its face, in Bi, Bi at 1.6 Å", "the potential has no spin, and was given Ni in place of Co and Cr in place of Fe", "in the search, ferromagnetic Co₂FeAl kept its bulk's structure throughout"], "other_endings": ["in the same DFT with Co₂FeAl ending in Fe, Co at 0.8 Å, Al at 1.6 Å, Co at 2.4 Å, which ranks 0.18 J/m² behind: contact potential −0.01 eV and work of separation 1.83 J/m², with a bare work function of 4.27 eV for Co₂FeAl and Bi–Co nearest across (its joined cell's furthest atom, of Bi, moved 3.48 Å; less sure, for a rearranged joined cell)", "in the same DFT with Co₂FeAl ending in Al, Co at 0.8 Å, Fe at 1.6 Å, Co at 2.4 Å, which ranks 0.79 J/m² behind: contact potential −0.19 eV and work of separation 1.02 J/m², with a bare work function of 4.45 eV for Co₂FeAl and Bi–Al nearest across (its joined cell's furthest atom, of Bi, moved 0.60 Å)"], "bonding": "shortest distance across 2.62 Å (Bi–Fe, the film's atom first); contacts within 1.17 times their covalent radii and 0.7 Å of both atoms' shortest: Bi–Fe 7.3 per nm² at 2.62–2.64 Å, Bi–Co 21.8 per nm² at 2.73–3.07 Å", "structure": {"cell_A": [[7.981, 0.0, 0.0], [-3.991, 6.912, 0.0], [0.0, 0.0, 38.4]], "symbols": "Al Co Fe Co Al Co Fe Co Al Co Fe Co Al Co Fe Co Al Co Fe Co Al Co Fe Co Al Co Fe Co Al Co Fe Co Al Co Fe Co Al Co Fe Co Al Co Fe Co Al Co Fe Co Al Co Fe Co Al Co Fe Co Al Co Fe Co Al Co Fe Co Bi Bi Bi Bi Bi Bi Bi Bi Bi Bi Bi Bi Bi Bi Bi Bi Bi Bi", "substrate_atoms": 64, "positions_from_the_learned_potential_A": [[2.0, 1.15, 7.28], [0.0, 2.3, 8.09], [0.0, 0.0, 8.91], [2.0, 1.15, 9.72], [0.0, 2.3, 10.54], [0.0, 0.0, 11.35], [2.0, 1.15, 12.17], [0.0, 2.3, 12.98], [0.0, 0.0, 13.8], [2.0, 1.15, 14.61], [-0.0, 2.3, 15.43], [0.0, 0.0, 16.24], [2.0, 1.15, 17.05], [-0.0, 2.3, 17.87], [0.0, 0.0, 18.68], [2.0, 1.15, 19.5], [-0.0, 4.61, 7.28], [-2.0, 5.76, 8.09], [-2.0, 3.46, 8.91], [-0.0, 4.61, 9.72], [-2.0, 5.76, 10.54], [-2.0, 3.46, 11.35], [-0.0, 4.61, 12.17], [-2.0, 5.76, 12.98], [-2.0, 3.46, 13.8], [-0.0, 4.61, 14.61], [-2.0, 5.76, 15.43], [-2.0, 3.46, 16.24], [-0.0, 4.61, 17.05], [-2.0, 5.76, 17.87], [-2.0, 3.46, 18.68], [-0.0, 4.61, 19.5], [5.99, 1.15, 7.28], [3.99, 2.3, 8.09], [3.99, 0.0, 8.91], [5.99, 1.15, 9.72], [3.99, 2.3, 10.54], [3.99, 0.0, 11.35], [5.99, 1.15, 12.17], [3.99, 2.3, 12.98], [3.99, 0.0, 13.8], [5.99, 1.15, 14.61], [3.99, 2.3, 15.43], [3.99, 0.0, 16.24], [5.99, 1.15, 17.05], [3.99, 2.3, 17.87], [3.99, 0.0, 18.68], [5.99, 1.15, 19.5], [3.99, 4.61, 7.28], [2.0, 5.76, 8.09], [2.0, 3.46, 8.91], [3.99, 4.61, 9.72], [2.0, 5.76, 10.54], [2.0, 3.46, 11.35], [3.99, 4.61, 12.17], [2.0, 5.76, 12.98], [2.0, 3.46, 13.8], [3.99, 4.61, 14.61], [2.0, 5.76, 15.43], [2.0, 3.46, 16.24], [3.99, 4.61, 17.05], [2.0, 5.76, 17.87], [2.0, 3.46, 18.68], [3.99, 4.61, 19.5], [-1.33, 6.84, 31.12], [3.99, 6.84, 29.56], [1.33, 2.24, 27.04], [-1.29, 6.83, 25.46], [0.01, 4.54, 23.29], [2.0, 3.25, 21.26], [6.65, 2.23, 31.12], [3.99, 2.23, 29.56], [5.32, 4.54, 27.04], [6.64, 2.28, 25.46], [3.98, 6.91, 21.24], [5.84, 3.52, 21.26], [2.66, 4.54, 31.12], [0.0, 4.54, 29.56], [1.33, 6.84, 27.04], [2.63, 4.51, 25.45], [4.0, 2.24, 23.41], [0.2, 6.91, 21.27]], "relaxed_positions_A": [[2.0, 1.15, 7.28], [0.0, 2.3, 8.09], [0.0, 0.0, 8.91], [2.0, 1.15, 9.72], [0.0, 2.3, 10.54], [0.0, 0.0, 11.35], [2.0, 1.15, 12.17], [0.0, 2.3, 12.98], [0.0, 0.0, 13.8], [2.0, 1.15, 14.63], [0.0, 2.3, 15.44], [0.0, -0.0, 16.23], [1.99, 1.15, 17.08], [0.0, 2.31, 17.92], [0.01, -0.0, 18.6], [1.98, 1.07, 19.53], [0.0, 4.61, 7.28], [-2.0, 5.76, 8.09], [-2.0, 3.46, 8.91], [0.0, 4.61, 9.72], [-2.0, 5.76, 10.54], [-2.0, 3.46, 11.35], [0.0, 4.61, 12.17], [-2.0, 5.76, 12.98], [-2.0, 3.46, 13.8], [0.0, 4.61, 14.62], [-1.99, 5.76, 15.44], [-2.0, 3.45, 16.23], [0.0, 4.61, 17.06], [-1.99, 5.75, 17.91], [-1.99, 3.46, 18.58], [-0.0, 4.6, 19.47], [5.99, 1.15, 7.28], [3.99, 2.3, 8.09], [3.99, 0.0, 8.91], [5.99, 1.15, 9.72], [3.99, 2.3, 10.54], [3.99, 0.0, 11.35], [5.99, 1.15, 12.17], [3.99, 2.3, 12.98], [3.99, 0.0, 13.8], [5.99, 1.15, 14.62], [3.99, 2.3, 15.44], [4.0, 0.0, 16.24], [5.99, 1.15, 17.09], [3.99, 2.3, 17.95], [4.0, -0.0, 18.58], [6.06, 1.16, 19.53], [3.99, 4.61, 7.28], [2.0, 5.76, 8.09], [2.0, 3.46, 8.91], [3.99, 4.61, 9.72], [2.0, 5.76, 10.54], [2.0, 3.46, 11.35], [3.99, 4.61, 12.17], [2.0, 5.76, 12.98], [2.0, 3.46, 13.8], [3.99, 4.61, 14.62], [2.0, 5.76, 15.44], [2.0, 3.45, 16.24], [3.99, 4.61, 17.08], [1.99, 5.76, 17.92], [2.0, 3.45, 18.59], [3.98, 4.67, 19.54], [-1.34, 6.91, 31.06], [3.98, 6.92, 29.5], [1.32, 2.31, 26.99], [-1.33, 6.89, 25.39], [-0.02, 4.57, 22.94], [2.1, 3.26, 21.22], [6.64, 2.31, 31.06], [3.98, 2.31, 29.5], [5.31, 4.61, 26.99], [6.65, 2.32, 25.39], [3.96, 6.95, 21.22], [5.74, 3.41, 21.2], [2.65, 4.61, 31.06], [-0.01, 4.61, 29.5], [1.32, 6.92, 26.99], [2.63, 4.61, 25.39], [3.95, 2.28, 23.48], [0.14, 7.08, 21.2]], "largest_force_eV_per_A": 0.05}, "notes_on_the_results": {"warnings": ["Bi has few states at its Fermi level, which its faces, strain or doping can therefore move, and it's calculated without spin–orbit coupling.", "The joined cell has rearranged, moving an atom of Bi in Bi by 1.9 Å, and another search could end elsewhere."]}, "run_times": ["structure search with the learned potential PET-MAD and D3 (82 atoms): 116 s on 16 vCPUs (Intel Xeon).", "r²SCAN+rVV10 relaxation of a slab in our DFT code, 7 runs (18 to 82 atoms): 27 to 1,215 s each on 16 vCPUs (AMD EPYC, Intel Xeon).", "r²SCAN+rVV10 single point of a slab in our DFT code, 3 runs (82 atoms): 646 to 890 s each on 60 vCPUs (Intel Xeon).", "r²SCAN+rVV10 single point of a slab in our DFT code, 4 runs (18 to 64 atoms): 23 to 708 s each on 16 vCPUs (AMD EPYC)."]}